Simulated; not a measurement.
{"step": "IrCl3* → IrCl2* + Cl*", "covered_by": "I*, 13 in the cell, or 8.3 a nm²", "face": "IrSi(011)", "about": "Part of a network of reactions for the thermal atomic layer deposition of IrSi on itself. The slab was cut from the crystal at rev-vdW-DF2's lattice (a = 5.556, b = 3.295, c = 6.265 Å), and is 7.4 Å thick, with its lowest 50% of atoms held and Si outermost. In rev-vdW-DF2 it had the lowest surface energy, by only 1 to 3%, of 38 endings of 9 low-index faces that aren't polar, each in its smallest cell, at chemical potentials midway between those of the film's equilibria with its two neighbouring solids. In rev-vdW-DF2's tests of this slab with Cl, CO and an adatom, a finer k-mesh than the energies' moved an energy of adsorption by up to 0.03 eV (1.6%), and more held layers by 0.07 eV (4.1%), where the percentages are of those energies' mean size.", "method": "Plane-wave PAW DFT in our DFT code. rev-vdW-DF2 made the structures and vibrations, from starts that learned potentials proposed, and r²SCAN+rVV10, optB88-vdW and RPBE are single points on those structures. optB88-vdW is close kin to rev-vdW-DF2, so their agreement shows little. RPBE has no dispersion, so it binds large fragments too weakly, to the slab and to each other. A star marks what is adsorbed. Energies are electronic, with no zero-point energy unless they say so. PET-MAD ran with D3 dispersion. The slab is Ir48Si48, with its lowest 48 atoms held, in a cell of 1.57 nm² by 25 Å, with a dipole correction. Its k-mesh is 2×2 shifted for structures and 2×2 shifted for energies, which are extrapolated from a Gaussian smearing of 0.2 eV. Each energy had a search for lower electronic states. rev-vdW-DF2's also tested for a magnet, and the other methods have spin only where it found one. In a bond or a structure the slab's atoms are marked (s) and the layer's (l), and z is from the slab's highest atom under the layer alone. Atoms count as bonded within 1.22 times the sum of their covalent radii plus 0.1 Å, and hollows of different stacking aren't told apart. Wavenumbers are with the slab held still, so by the reduced mass the stretch of a bond to one of its atoms is too low, by up to about half where that atom is much the lighter. The layer is held still too, so the stretch of a heavy atom's bond to one of its light atoms can be several times too low. The layer's copies are spectators, and whatever the equation names is added to them. Every structure has that same count, which stay whole on the slab but are arranged anew, and its energy is taken against the layer alone, as its own search arranged it, which needn't be the lowest way. What is added can squeeze the spectators into the rest of a small cell, which can cost more than on a wide face at this coverage. Only a metal atom that is added, bare or in a complex, may bond to spectators, and not if one of its ligands is their like. Any other bond to one counts as another species, and so as another step. Whether such a layer would form, or last at a process's temperature, isn't tested here. Each reactant and product is at its lowest found, in a cell of its own with the whole layer. But IrCl3* was sought by landing the free molecule, so a lower form may lie behind a barrier. A path may pass through such a form, and the values still count from the given one.", "the_layer_alone_in_rev-vdW-DF2": {"copies_by_their_bonds": {"I to 1 Si": 6, "I to 2 Ir and 1 Si": 5, "I to 2 Ir": 2}}, "search": "The learned potential PET-MAD began 18 scans and 40 guesses with the bonds half made, tried tops in 64 further arrangements of the spectators, and refined the lowest. DFT tried 1 of its lowest paths, and a lower one may exist. Moves between sites, of the spectators too, are taken to be faster than the step.", "known_errors": ["Against 15 barriers of small molecules on Ru, Rh, Ir and NiAl, derived from measurements (three are those of functionals that match molecular beams, one of them RPBE), the mean absolute error was 0.41 eV (46% of the mean size) in rev-vdW-DF2, 0.50 (55%) in r²SCAN+rVV10, 0.35 (39%) in optB88-vdW and 0.16 (18%) in RPBE. On average rev-vdW-DF2 put the 7 from the gas 0.56 eV (77%) too low, the 5 splittings on the surface 0.29 eV (31%) too low and the 3 recombinations 0.28 eV (22%) too high. In rev-vdW-DF2, 29 differences between them of over 0.2 eV (0.87 on average) were 58% off, and 86% had the right sign. So rev-vdW-DF2 missed our pass mark (0.2 eV and 25%, with differences under 50% off and 85% right in sign). RPBE met it. Trends between faces are barely tested. No measured case had a halogen, a precursor or a large ligand, or was on Mo or a silicide.", "In all 26 whole reactions that were checked against tabulated enthalpies (of metal halides, carbonyls and RuO₄), all four methods put the way from the gaseous precursor to the film too far uphill, by a mean 1.6 to 1.9 eV a molecule (47% to 57% of the mean size). Their spread doesn't show this error, and how it's shared among the steps is unknown.", "That check is of clean faces. Among spectators only two values were checked, water's binding among O on Ru and CO's barrier to burning among O on Rh (with 0.44 of a layer, against the measured 0.5), and the mean absolute error was 0.18 eV (20% of the mean size) in rev-vdW-DF2, 0.33 (37%) in r²SCAN+rVV10, 0.18 (21%) in optB88-vdW and 0.27 (30%) in RPBE. These are too few for a pass.", "A lower arrangement may exist. A fragment that is no step's reactant has seldom had such a start.", "Of 161 random states and tops on covered faces, a search twice as long from another seed found one lower by over 0.1 eV for 29 (18%), by 1.12 eV at most, and only a higher one for 25. It found one for 1 of the 2 that had none.", "In 14 random cases with no spin in the narrower cells, VASP's r²SCAN+rVV10 gave the saddles' heights over their two ends within 0.008 eV of this program's on average (1.0% of their mean size), and 0.04 eV at worst."], "outcome": "On the lowest proposed path DFT couldn't converge this step's saddle, so the barrier is only an estimate, which may be too high or too low. The top is no stationary point: DFT relaxed it with its reacting coordinates held where PET-MAD's path was highest, and with springs on any other bond within the adsorbate that was about to part. ", "in_rev-vdW-DF2": {"apart": {"IrCl3*": "Ir to 2 Ir and 2 Si; Cl to 1 Si; Ir to a spectator's I"}, "at_the_top": {"bonds_to_the_slab_Å": {"Ir1–Si(s)": [2.33, 2.34], "Ir1–Ir(s)": [2.8, 2.88], "Cl3–Ir(s)": [2.47, 2.56], "Cl4–Si(s)": [2.64]}, "own_bonds_Å": {"Ir1–Cl2": 2.37, "Ir1–Cl4": 2.49}, "bader_charge_e": -1.7, "bader_charges_e": {"Ir1": -0.34, "Cl2": -0.49, "Cl3": -0.38, "Cl4": -0.49}, "work_function_eV": {"the_layer_alone": 4.99, "with_it": 5.26}, "wavenumbers_cm-1": "63 72 94 112 124 133 149 163 168 236 240 294", "to_the_nearest_spectators_Å": ["Ir1–I(l) 2.57", "Cl4–I(l) 3.29", "Cl4–I(l) 3.32"], "structure_Å": "Ir1 0.00 0.00 1.23; Cl2 0.24 1.07 3.33; Cl3 -2.72 1.52 0.98; Cl4 -1.38 -1.72 2.40; Ir(s) 0.97 -0.36 -1.37; Ir(s) -1.63 0.64 -1.05; Si(s) 0.44 1.78 -0.20; Si(s) -0.96 -1.58 -0.21; Ir(s) -3.67 2.59 -1.13; I(l) 2.05 -1.46 1.71; I(l) -4.44 -1.47 1.20; I(l) -3.27 -4.44 2.55"}}, "notes": ["On the clean face's lowest proposed path DFT found no saddle, as it only falls towards the products, so there is no top to compare."], "doubts": ["The barrier to getting through the layer from the gas has no estimate here, and may be what limits this step.", "Some of these results are doubtful; see the notes after them."], "notes_on_the_results": {"doubts": ["On PET-MAD 8 of 56 starts of IrCl3* broke up, so it may split where it reaches the slab, as most of those starts put it in a ready hole in the layer. Its state is only the lowest that stayed whole.", "IrCl3* on the clean face is 0.27 eV higher in rev-vdW-DF2 in the lowest pose found with no bond past the usual limit.", "In rev-vdW-DF2 2 of 6 starts of IrCl3* on the clean face didn't stay as they were. The lowest of those became IrCl* + 2 Cl*, 1.14 eV below the given state, which may be short-lived.", "On PET-MAD 63 of 112 starts of IrCl3* on the clean face broke up, so it may split as it lands. Its state is only the lowest that stayed whole."]}, "run_times": ["a search for a fragment's layers with the learned potential PET-MAD (116 atoms): 2,342 s on 16 vCPUs (AMD EPYC).", "anneals by molecular dynamics, and relaxations with a learned potential, and not DFT (109 atoms): 118 s on one shared H100.", "relaxations with a learned potential, and not DFT (109 atoms): 2 s on one shared H100.", "rev-vdW-DF2 relaxation of a slab in our DFT code, 5 runs (109 atoms): 211 to 541 s each on 16 vCPUs (AMD EPYC, Intel Xeon).", "rev-vdW-DF2 single point on a slab in our DFT code, with a search for lower electronic states, 4 runs (109 to 113 atoms): 39 to 500 s each on 16 vCPUs (AMD EPYC, Intel Xeon).", "a search for a fragment's poses with the learned potential PET-MAD (100 atoms): 922 s on 16 vCPUs (AMD EPYC).", "a search for a step's saddles with the learned potential PET-MAD, 2 runs (100 to 113 atoms): 641 to 879 s each on 16 vCPUs (Intel Xeon).", "a search for a fragment's poses among spectators with the learned potential PET-MAD (113 atoms): 606 s on 16 vCPUs (AMD EPYC).", "rev-vdW-DF2 search for a saddle and its ends in our DFT code, with the learned potential PET-MAD choosing the steps (113 atoms): 7,136 s on 16 vCPUs (Intel Xeon).", "r²SCAN+rVV10 single point on a slab in our DFT code, with a search for lower electronic states, 2 runs (109 to 113 atoms): 168 to 178 s each on 16 vCPUs (AMD EPYC).", "optB88-vdW single point on a slab in our DFT code, with a search for lower electronic states, 2 runs (109 to 113 atoms): 47 to 56 s each on 16 vCPUs (AMD EPYC).", "RPBE single point on a slab in our DFT code, with a search for lower electronic states, 2 runs (109 to 113 atoms): 26 to 70 s each on 16 vCPUs (AMD EPYC, Intel Xeon).", "rev-vdW-DF2 force constants of an adsorbate by finite differences in our DFT code (113 atoms): 1,200 s on 16 vCPUs (Intel Xeon)."]}